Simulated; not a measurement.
{"formula": "Sr2Sn(Se4)(OH)6·6H2O", "space_group": "P-1", "property": "Seebeck coefficient against doping and temperature", "of": {"carriers": "electrons"}, "method": {"name": "Boltzmann equation at a constant relaxation time, on HSE06's bands with spin–orbit coupling, as our own script fitted them to its levels and r²SCAN's", "program": "The DFT code and BoltzTraP2 26.3.1", "known_error": "In our tests on 16 doped crystals with gaps under 1 eV in r²SCAN, it missed 66 measured coefficients by 20 μV/K in the median, and nine in ten by under 70. Our checks add no k-points between the lines that a note describes, so a value can occasionally be off by several times what they show, above all where many bands cross near an edge, as in a supercell."}, "notes": ["Each mass is that of one parabolic band with as many electrons and the same conductivity or Seebeck coefficient.", "While one sign of carrier conducts, the coefficient depends on how the relaxation time changes with energy, and not on its length. The second set of values has scattering in proportion to the density of states, which in doped crystals missed measurements by more, nearly always falling short, and sometimes had the wrong sign.", "The highest power factor is sought among the dopings of 10¹⁷ to 10²¹ per cm³ that give the coefficient the carriers' own sign, and leave the Fermi level within 0.5 eV of the gap.", "Doping only moves the Fermi level in the static crystal's bands, which is crude at 10²¹ per cm³. Phonon drag and polarons are left out, and whether the crystal can be so doped or so heated isn't calculated."], "caution": "Some of these results are doubtful; see the notes after them.", "structure": {"cell": {"a": 5.903, "b": 8.368, "c": 9.376, "alpha": 96.87, "beta": 104.98, "gamma": 110.17}, "sites": [["Sr", "2i", 0.3358, 0.7035, 0.9626], ["Sn", "1a", 0, 0, 0], ["O", "2i", 0.1266, 0.8437, 0.1278], ["O", "2i", 0.1446, 0.6363, 0.665], ["O", "2i", 0.1592, 0.4954, 0.1374], ["O", "2i", 0.2583, 0.9888, 0.8928], ["O", "2i", 0.2895, 0.2256, 0.142], ["O", "2i", 0.3052, 0.3822, 0.8575], ["H", "2i", 0.0126, 0.3559, 0.3925], ["H", "2i", 0.1337, 0.2997, 0.8531], ["H", "2i", 0.2176, 0.9053, 0.2329], ["H", "2i", 0.2049, 0.9813, 0.7845], ["H", "2i", 0.2235, 0.3997, 0.1384], ["H", "2i", 0.2377, 0.5644, 0.2417], ["H", "2i", 0.2529, 0.6586, 0.6009], ["H", "2i", 0.3159, 0.2311, 0.2501], ["H", "2i", 0.3081, 0.3681, 0.7531], ["Se", "2i", 0.215, 0.0087, 0.5155], ["Se", "2i", 0.4105, 0.3062, 0.5212]], "relaxed_in": "r²SCAN+rVV10", "starting_structure": "a calculated one from the Materials Project"}, "values": {"net_doping_per_cm3": [1e+18, 1e+19, 1e+20, 1e+21], "seebeck_coefficient_microvolt_per_K": {"300 K": [-510, -312, -121, -17], "600 K": [-578, -379, -185, -35], "900 K": [-617, -420, -223, -49]}, "seebeck_coefficient_with_scattering_by_density_of_states_microvolt_per_K": {"300 K": [-501, -303, -109, -38], "600 K": [-560, -362, -165, -64], "900 K": [-605, -407, -213, -77]}, "seebeck_coefficient_by_axis_microvolt_per_K": {"best conducting": {"300 K": [-513, -315, -124, -19], "600 K": [-582, -384, -190, -37], "900 K": [-624, -426, -230, -51]}, "second": {"300 K": [-500, -301, -106, 29], "600 K": [-547, -348, -147, 49], "900 K": [-567, -370, -168, 37]}, "third": {"300 K": [null, null, null, null], "600 K": [null, null, null, null], "900 K": [null, null, null, null]}}, "conductivity_over_relaxation_time_1e18_per_ohm_m_s": {"300 K": [0.059, 0.59, 5.8, 43], "600 K": [0.056, 0.56, 5.5, 43], "900 K": [0.053, 0.53, 5.2, 43]}, "conductivity_over_relaxation_time_by_axis_1e18_per_ohm_m_s": {"best conducting": {"300 K": [0.15, 1.5, 15, 130], "600 K": [0.15, 1.5, 14, 130], "900 K": [0.14, 1.4, 14, 130]}, "second": {"300 K": [0.029, 0.29, 2.6, 3.0], "600 K": [0.024, 0.23, 2.1, 3.1], "900 K": [0.019, 0.18, 1.6, 3.2]}, "third": {"300 K": [null, null, null, null], "600 K": [null, null, null, null], "900 K": [null, null, null, null]}}, "undoped_seebeck_coefficient_microvolt_per_K": {"900 K": -646}, "undoped_seebeck_coefficient_with_scattering_by_density_of_states_microvolt_per_K": {"900 K": -841}, "undoped_seebeck_coefficient_by_axis_microvolt_per_K": {"best conducting": {"900 K": -826}, "second": {"900 K": 56}, "third": {"900 K": null}}, "undoped_conductivity_over_relaxation_time_1e18_per_ohm_m_s": {"900 K": 0.0019}, "undoped_conductivity_over_relaxation_time_by_axis_1e18_per_ohm_m_s": {"best conducting": {"900 K": 0.0047}, "second": {"900 K": 0.0012}, "third": {"900 K": null}}, "undoped_carriers_of_each_sign_per_cm3": {"900 K": 3.1e+16}, "fermi_level_above_the_conduction_band_bottom_eV": {"300 K": [-0.1, -0.04, 0.05, 0.35], "600 K": [-0.24, -0.12, 0.02, 0.36], "900 K": [-0.4, -0.22, -0.02, 0.37]}, "conductivity_mass_in_electron_masses": {"300 K": [0.48, 0.48, 0.49, 0.65], "600 K": [0.5, 0.5, 0.51, 0.65], "900 K": [0.53, 0.53, 0.54, 0.65]}, "seebeck_mass_in_electron_masses": {"300 K": [1.1, 1.1, 0.99, 0.58], "600 K": [0.96, 0.95, 0.91, 0.58], "900 K": [0.87, 0.87, 0.84, 0.55]}, "highest_power_factor_over_relaxation_time_1e10_W_per_m_K2_s": {"300 K": 9.1, "600 K": 19, "900 K": 28}, "doping_at_that_power_factor_per_cm3": {"300 K": 6e+19, "600 K": 1e+20, "900 K": 2e+20}, "seebeck_coefficient_at_that_power_factor_microvolt_per_K": {"300 K": -166, "600 K": -163, "900 K": -167}, "gap_of_these_bands_eV": 1.45}, "ground_state": {"method": "r²SCAN+rVV10", "program": "dft", "energy_above_hull_meV_per_atom": 0, "magnetic_order": "none"}, "notes_on_the_results": {"notes": ["The bands are r²SCAN's, corrected by a fit to HSE06's own levels at 37 k-points. Near the edges the fit misses a point that is left out of it by about 2 meV, on average.", "The bands have a gap of 1.45 eV, against a gap of 0.82 eV in r²SCAN with spin–orbit coupling.", "Within 0.3 eV of their bottom, the conduction bands have minima at the zone-boundary point k = (0.5, −0.5, 0) (one valley). Here k is in the reciprocal axes of the conventional cell. Valleys with a barrier of under 15 meV between them count as one. Where two bands cross, the interpolation can make the crossing look like a valley.", "The sums count the calculated bands' states within 1.2 eV of the band edges, with BoltzTraP2's limit on the Fermi function's argument (fd._FD_XMAX) set to 60. For the second set, our script finds the mean squared velocity at each energy in bins of 0.005 meV, on up to eight randomly shifted k-meshes.", "BoltzTraP2 interpolated the bands from 1,908 k-points that symmetry leaves distinct, and misses further points near the edges by about 1 meV. The crystal's lattice planes lie up to 8.8 Å apart, so each k-point near a band edge was put on a line of 16 across the zone, at right angles to those planes. As a check, the sums were repeated with lines of half as many, and with a Fourier series that is smoother from one line to the next, each time with other random shifts. That changes the given tables of Seebeck coefficients and conductivities by 4% or less, with a coefficient's size taken as at least 86 μV/K and at most 500. Any that it changes by over 5%, or doesn't give, is null, as is an axis's coefficient wherever its conductivity is. So is any mass or power factor that rests on one, or itself changes by over 10%, or whose best doping isn't settled. The values along an axis are null wherever it conducts under 2% as well as the best, since the fit's errors of a few meV can exceed the bands' own dispersion along it.", "The undoped values hang on the gap, and the coefficient above all on the assumption that electrons and holes have the same relaxation time. At 900 K they hold only for a perfect crystal, since a real one's defects can outnumber so few carriers. At 300 and 600 K so few carriers cross the gap that they aren't given.", "The values without an axis are for grains of all orientations side by side. In so low a symmetry the axes are the conductivity's principal ones, which are found anew at each doping and temperature. It can conduct under 5% as well along the second and along the third as it does at best, so the coefficient there is of little use, and a few carriers of the other sign can set it.", "The remaining notes are on the crystal's structure and ground state.", "At its size, the gap in r²SCAN+rVV10 is typically 20 to 40% too narrow, by our tests, and can be under half the real one."]}, "run_times": {"this_property": ["r²SCAN single point, 2 runs (37 atoms): 9 s (24 k-points) and 26 s (112 k-points) on 16 vCPUs (AMD EPYC).", "r²SCAN single point with band energies, 3 runs (37 atoms, 72 k-points): from 14 s (bands at 30 k-points) to 28 s (bands at 215 k-points) on 16 vCPUs (AMD EPYC), summing to 58 s.", "r²SCAN+SOC single point with band energies, 11 runs (37 atoms, 60 k-points): from 32 s (bands at 10 k-points) to 2.3 min (bands at 65 k-points) on 16 vCPUs, summing to 19 min.", "Gaussian-process model of a hybrid's correction to the bands, 3 runs: 1 to 2 s each on 4 vCPUs (AMD EPYC), summing to 5 s.", "HSE06+SOC single point with band energies, 4 runs (37 atoms, 12 k-points, light settings): from 2.0 min (bands at 9 k-points) to 3.0 min (bands at 6 k-points) on 32 vCPUs (Intel Xeon), summing to 10 min.", "r²SCAN+SOC single point with band energies, 16 runs (37 atoms, 60 k-points): from 73 s to 5.4 min (both of those: bands at 83 k-points) on 16 vCPUs (Intel Xeon), summing to 52 min.", "BoltzTraP2, band interpolation and Boltzmann transport, 3 runs (37 atoms, 5 bands): from 11 s (956 irreducible k-points) to 19 s (1,908 irreducible k-points) on 4 vCPUs (AMD EPYC), summing to 44 s.", "BoltzTraP2, band interpolation and search for valleys (37 atoms, 5 bands, 581 irreducible k-points): 5 s on 4 vCPUs (AMD EPYC).", "Together these used 25 vCPU-hours."]}}